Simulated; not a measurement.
{"formula": "GaAlP2", "space_group": "P-4m2", "property": "point defect", "of": {"defect": "O on P's site"}, "method": {"name": "r²SCAN supercell at one k-point, searched from several starting structures in PBEsol, corrected for its size, and set against HSE06's band edges", "program": "VASP 6.6.1, with our DFT code for the band edges and the permittivity, and pydefect 0.10.1 for the correction", "known_error": "Twenty donors' levels were 0.15 eV from measured ones on average, but the seven deeper than 0.1 eV were 0.4 off and the worst 1.4; formation energies were 0.5 eV off for Schottky and Frenkel pairs, nearly all in halides, and a like calculation of neutral oxygen vacancies was 0.8 eV off."}, "notes": ["Charges from +1 to −3 were calculated, in a supercell of 48 atoms whose images lie 10.2 Å apart. There, at one mean-value k-point, away from Γ, VASP relaxed 18 defect structures with PBEsol, and then, with r²SCAN, the best at each charge that the defect held. A relaxation stops, often at its first step in the second functional, once it is predicted to gain under 4 meV more in the first or 8 meV in the second, and that gain is counted. One that runs out of steps may have up to 50 meV left. The size correction (after Kumagai and Oba) uses a static permittivity of 10.4 to 10.5 by axis.", "O₂ is taken as no richer than at 1000 K and 1 bar, and all else is at 0 K.", "Only the nearest neighbours are listed, so longer bonds may be left out.", "The remaining notes are on the crystal's structure and ground state.", "The gap in r²SCAN is typically 20 to 30% too narrow, by our tests."], "caution": "Some of these results are doubtful; see the notes after them.", "values": {"host_band_gap_eV": 2.29, "stable_charges": null, "transition_levels": [{"charges": "+1/0", "above_valence_band_eV": null, "below_conduction_band_eV": null}, {"charges": "0/-1", "above_valence_band_eV": null, "below_conduction_band_eV": null}], "formation_energy_with_fermi_level_at_valence_band_top_eV": {"+1": 1.34, "0": null, "-1": 4.35, "-2": 7.16}, "formation_energy_with_fermi_level_in_mid_gap_eV": null, "growth_for_these_energies": {"favours_the_defect": "most", "chemical_potentials_from_elements_at_0_K_eV": {"O": -5.22, "P": -1.05}, "in_equilibrium_with": ["elemental Ga", "solid GaP from the Materials Project", "solid Al₂O₃ from the Materials Project"]}, "unpaired_electrons": {"+1": 0, "0": 1, "-1": 0}}, "structure": {"cell": {"a": 3.867, "c": 5.464}, "sites": [["Ga", "1a", 0, 0, 0], ["Al", "1c", 0.5, 0.5, 0.5], ["P", "2g", 0, 0.5, 0.2501]], "relaxed_in": "r²SCAN", "starting_structure": "a calculated one from the Materials Project"}, "ground_state": {"method": "r²SCAN", "program": "our DFT code", "energy_above_hull_meV_per_atom": 4, "magnetic_order": "none"}, "notes_on_the_results": {"notes": ["Aligned by the mean electrostatic potential, HSE06's valence-band top lies 0.29 eV below r²SCAN's, and its conduction-band bottom 0.11 eV above r²SCAN's, whose gap is 1.89 eV with the supercell's settings. Unless it is said below, a deep level stays put while those edges move, so its depth changes by that edge's shift.", "The charges' crossing (+1/−1) lies 1.50 eV above the valence-band top.", "At a charge of +1, it has 2 Al at 1.80 Å, where P had 2 Ga at 2.37 Å and 2 Al at 2.37 Å (of which 2 Ga are now 2.93 to 2.97 Å away), and lies 0.5 Å off the site. At a charge of −1, it has 2 Al at 1.74 Å, where P had 2 Ga at 2.37 Å and 2 Al at 2.37 Å (of which 2 Ga are now 2.84 to 2.89 Å away), and lies 1.0 Å off the site. At a charge of 0 the defect has the localised electron. It is shared by two Ga, which close from 4.37 to 3.90 Å and hold 32% and 15% of its orbital.", "These energies put the crystal 4 meV per atom above its competing phases of other formulas, which is within the functional's error, so it is taken as level with them, which narrows the chemical potentials' range or fixes them.", "The following capture's numbers are only for information, and aren't settled, since the energy of one of its two charges isn't. At a charge of 0 the defect can capture a hole from the valence-band top, which frees 1.46 eV. The atoms then move, by 3.3 amu^½ Å in mass-weighted distance, and give 0.42 eV to phonons, so the emission peaks at 1.04 eV. Of that relaxation, 0.06 eV is the correction for the cell's size, mostly for the ions' polarisation beyond it. The motion and its forces are only those within the cell. By the forces that set off that motion, the phonons' mean energy is 29 meV, and so the Huang–Rhys factor is 14. That makes the band 0.26 eV wide at half its height in the cold, and 0.36 eV at 300 K. The two states' parabolas cross 0.65 eV up, which is the classical barrier to capture without light. Any error in HSE06's gap passes into these energies.", "At a charge of 0 the electron is loosely trapped. In our tests such ones came out up to 1.1 eV deeper than in HSE06, so that charge's energy and levels aren't settled. That charge may be the lowest in mid-gap, so the energy there isn't settled.", "These numbers aren't settled, and are only for information. The charges that came out stable are +1, 0 and −1. With the Fermi level at the valence-band top, the formation energy came out at 2.80 eV at a charge of 0. A localised carrier's energy is from an orbital of the distorted cell without it, and moves with its band edge from r²SCAN to HSE06. Counted from the valence-band top, the runs put the level (+1/0) at 1.46 eV and the level (0/−1) at 1.55 eV. In mid-gap the formation energy came out at 2.49 eV.", "With the Fermi level at the valence-band top, the formation energy is 10.21 eV at a charge of −3. By these runs that charge is never stable, and in a larger cell the defect may not keep it.", "Another form of this crystal is 1 meV per atom lower, so this one may be unstable to a distortion that this supercell can't hold."]}, "run_times": {"this_property": ["Our DFT code, r²SCAN single point (4 atoms, 108 k-points): 3 s on 4 vCPUs (AMD EPYC 9R45).", "Our DFT code, HSE06 single point with band energies (4 atoms, 108 k-points, bands at 1 k-point): 12 s on 16 vCPUs (Intel Xeon).", "Our DFT code, r²SCAN single point with band energies (4 atoms, 216 k-points, bands at 4 k-points): 5 s on 4 vCPUs (Intel Xeon 6975P-C).", "Our DFT code, r²SCAN DFPT Γ-point phonons, permittivity and Born charges with their ground state (4 atoms, 245 k-points, 700-point k-mesh for the density and further k-points of its own for the field's response): 22 s on 4 vCPUs (Intel Xeon 6975P-C).", "pydefect, finite-size charge corrections, 22 runs: 1 to 3 s each on 4 vCPUs (AMD EPYC), summing to 42 s.", "Its runs, timed or not, include those on the perfect crystal, and any on an element, but not those behind its hull of competing phases."]}}